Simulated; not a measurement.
{"formula": "RbMgCrF6", "space_group": "Imma", "property": "refractive index and optical absorption", "method": {"name": "r²SCAN+U by independent particles, moved to HSE06's gap, without excitons, local fields, phonons or spin–orbit coupling", "program": "dft", "known_error": "We have no test on magnets, and in our tests on 54 other crystals with direct gaps over 1.2 eV, it missed the refractive index measured below the gap by 3% on average."}, "notes": ["In a magnet one shift for all transitions is crude, and those within an ion's own shell, which colour many such crystals, are missing.", "The onsets share the error of HSE06's gap. In our tests on 44 magnetic insulators of 3d metals, HSE06 missed the measured gap, mostly an edge of absorption, by 0.7 eV on average, and was usually too wide.", "The remaining notes are on the crystal's structure and ground state.", "In our tests on five chlorides and bromides, the gap in r²SCAN with a U was up to 1.5 eV too narrow. We have tested no fluoride, whose gap may be several eV too narrow.", "r²SCAN+U can choose the wrong magnetic order, or give one to a crystal that really has none."], "caution": "The crystal's structure or ground state is in some doubt; see the notes after the results.", "structure": {"cell": {"a": 7.179, "b": 7.221, "c": 10.258}, "sites": [["Rb", "4e", 0, 0.25, 0.6044], ["Mg", "4c", 0.25, 0.25, 0.25], ["Cr", "4a", 0, 0, 0], ["F", "4e", 0, 0.25, 0.3206], ["F", "4e", 0, 0.25, 0.9337], ["F", "16j", 0.1912, 0.0515, 0.122]], "relaxed_in": "r²SCAN+U (U = 1 eV on Cr)", "starting_structure": "a calculated one from the Alexandria database"}, "values": {"refractive_index_at_long_wavelengths": 1.44, "electronic_permittivity": 2.06, "refractive_index_at_589_nm": 1.44, "refractive_index_at_589_nm_by_polarisation": {"along a": 1.45, "along b": 1.44, "along c": 1.44}, "birefringence_at_long_wavelengths": 0.009, "birefringence_at_589_nm": 0.009, "abbe_number": 77, "onset_of_direct_absorption_at_1_per_μm_eV": 5.45, "onset_above_band_gap_eV": 0.32, "onset_of_direct_absorption_at_10_per_μm_eV": 7.96, "direct_absorption_at_589_nm_per_μm": 0, "efficiency_of_an_ideal_solar_cell_0.5_μm_thick_by_direct_absorption_percent": 0.0}, "ground_state": {"method": "r²SCAN+U", "program": "dft", "energy_above_hull_meV_per_atom": 0, "magnetic_order": "ferromagnetic", "kind_of_order_is_decided_in_this_method": false}, "notes_on_the_results": {"notes": ["Every transition is moved up by 1.76 eV, which makes the least direct gap 5.15 eV, as in HSE06. That is also its band gap, to within 0.02 eV.", "The transition across r²SCAN+U's least direct gap, at Γ, is forbidden or nearly so: its Kane energy 2|p|²/m is under 0.01 eV. No transition at that point up to 3.0 eV higher has a mean Kane energy of 1 eV.", "Direct absorption that is under 1 per μm, but can still matter in a thick piece, begins at the least direct gap of 5.15 eV.", "Some polarisation reaches 1 per μm at 5.41 eV, and each has done so by 7.39 eV. But they don't all reach it at once until 7.76 eV. By axis, it is first reached at 7.39 eV along a, 5.41 eV along b and 6.15 eV along c.", "Up to 12 eV, the mean ε₂, smoothed by 0.1 eV, has peaks of 0.11 at 5.7 eV, 2.1 at 10.2 eV and 1.4 at 11.4 eV.", "The remaining notes are on the crystal's structure and ground state.", "The magnetic order is undecided, since the lowest states are too close to rank with confidence."]}, "run_times": {"this_property": ["HSE06 single point with band energies (18 atoms, 3×3×3 k-mesh, bands at 8 k-points, spin-polarised): 50 s on 16 vCPUs (Intel Xeon).", "r²SCAN+U single point with independent-particle optics (18 atoms, 6×6×6 k-mesh, 145 bands, k·p interpolation between the k-points, spin-polarised): 51 s on 16 vCPUs (Intel Xeon).", "r²SCAN+U single point with independent-particle optics (18 atoms, 6×6×6 k-mesh, 1 k-point for the optics, 40 empty bands, spin-polarised): 39 s on 16 vCPUs (Intel Xeon).", "Together these used 37 vCPU-minutes."]}}